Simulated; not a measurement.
{"formula": "Cs2TeS2", "space_group": "Cmc2_1", "property": "spin–orbit splittings at the band edges", "method": {"name": "r²SCAN with spin–orbit coupling", "program": "dft", "known_error": "In our tests on 11 semiconductors with no atom heavier than tellurium, r²SCAN's split-off energies were typically 5% under the measured ones (in Carrier and Wei, arXiv:cond-mat/0403409), while its gaps are usually too narrow, and its spin splittings have had only one test against measurement (Sakano et al., arXiv:1205.3005)."}, "notes": ["The bands, and so the gap, were made self-consistent with spin–orbit coupling, with no atom moved.", "Coordinates of k are in the reciprocal axes of the conventional cell.", "The remaining notes are on the crystal's structure and ground state.", "The gap in r²SCAN+rVV10 is typically 20 to 30% too narrow, by our tests."], "values": {"r²SCAN_gap_without_the_coupling_eV": 1.52, "r²SCAN_gap_with_the_coupling_eV": 1.5, "valence_top_at": "near k = (0, 1, 0.08)", "conduction_bottom_at": "near k = (0, 0.67, 0)", "valence_spin_splitting_meV": 0, "conduction_spin_splitting_meV": 21}, "structure": {"cell": {"a": 7.736, "b": 11.32, "c": 8.122}, "sites": [["Cs", "4a", 0, 0.0687, 0], ["Cs", "4a", 0, 0.3979, 0.196], ["Te", "4a", 0, 0.2803, 0.6526], ["S", "8b", 0.2377, 0.3344, 0.8304]], "relaxed_in": "r²SCAN+rVV10", "starting_structure": "a calculated one, made by putting other elements into a structure from the Materials Project or the Crystallography Open Database and relaxing it with the learned potential PET-OMat"}, "ground_state": {"method": "r²SCAN+rVV10", "program": "dft", "energy_above_hull_meV_per_atom": 0, "magnetic_order": "none"}, "notes_on_the_results": {"notes": ["Without the coupling, neither edge is a threefold level that lies clear of the other bands, so no split-off energy is given.", "Spins at the valence edge: the band's two branches lie within 1 meV of each other. The edge lies 0.064 Å⁻¹ from the zone-boundary point k = (0, 1, 0), where time reversal makes them meet, and 2.2 meV higher than the band there. That is more than the splitting, so the edge has been moved by something else, and no linear coefficient describes it.", "Spins at the conduction edge: the band's two branches lie 21 meV apart. The edge lies 0.185 Å⁻¹ from the zone-boundary point k = (0, 1, 0), where time reversal makes them meet, and 11 meV lower than the band there. Near that point they part by 2αk, with α of 0.43 eV Å along [1 0 0], 0.06 along [0 1 0], and next to nothing at right angles to both. But the edge lies in a direction in which they part far less, so it has been moved by something else, and no linear coefficient describes it."]}, "run_times": {"this_property": ["r²SCAN single point, 2 runs (10 atoms): 12 s (36 k-points) and 24 s (128 k-points) on 4 vCPUs (Intel Xeon).", "r²SCAN single point with band energies, 3 runs (10 atoms, 36 k-points): from 17 s (bands at 17 k-points) to 31 s (bands at 52 k-points) on 4 vCPUs (Intel Xeon), summing to 70 s.", "r²SCAN+SOC single point with band energies (10 atoms, 36 k-points, with a search for the band edges over many further k-points): 24 s on 16 vCPUs (AMD EPYC).", "Together these used 13 vCPU-minutes."]}}